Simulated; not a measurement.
{"subject": "Segregation of B as an interstitial to the (112)[1-10] symmetric tilt boundary of MoSi2 (C11b)", "series": ["Guests as interstitials at the (112)[1-10] symmetric tilt boundary of MoSi2 (C11b), in which the guest changes", "B as an interstitial at the grain boundaries of MoSi2 (C11b), in which the boundary changes"], "method": "Plane-wave PAW r²SCAN, at a cutoff of 450 eV, with no spin–orbit coupling, zero-point energy or entropy. The periodic cell has 168 sites and one guest for every 0.82 nm² of the boundary, 9.1 Å from its images. Its size is fixed, and its second boundary, whose atoms are held, is 14.1 Å away. The learned potential PET-MAD proposed forms at the boundary from 57 starts. r²SCAN relaxed 5 of those forms, mostly the likeliest to be lowest. The perfect crystal, in a cell of 81 sites, was searched likewise. Throughout, the perfect crystal included, the guest is an added atom. It may prefer another sort of site, which isn't compared here. A guest beside a vacancy wasn't tried, and a large one may lie lower there. Relaxations ran to 0.015 eV/Å, looser than the program's default, on 5 k-points with a Gaussian smearing of 0.25 eV. Each energy is a single point on 24 k-points, at a smearing of 0.15 eV, with a search for lower electronic states, extrapolated to no smearing. In those the program solves a few k-points and interpolates to the rest, which isn't its default, and the search's trials take a coarser mesh. The other cells' meshes are about as dense. The other methods are such single points on r²SCAN's lowest structures, scaled to their own volume of MoSi2: PBEsol (300 eV, lengths × 0.9978) and RPBE (300 eV, lengths × 1.0101). Neighbours are an element's atoms up to 1.25 times as far as its nearest. A Bader charge is left out where the program warned that the basins are ill-defined. A segregation energy is a form's energy less that of the guest's lowest form in the perfect crystal, so a negative one means that the boundary binds it. The perfect crystal's lowest form was also relaxed in r²SCAN in a cell of 432 sites. That changes its lowest energy by -0.38 eV in r²SCAN, -0.33 eV in PBEsol and -0.31 eV in RPBE, and the segregation energies count from there. Whether the guest would dissolve or precipitate isn't tested.", "known_errors": "In our tests on 6 cases in conducting compounds, twice the area moved the lowest segregation energy by 0.03 eV on average (3% of the mean size, and at most 0.05 eV), and the change in the work of separation by 0.02 eV on average (2% of the mean size, and at most 0.03 eV). Harder searches on other potentials found a form over 0.05 eV lower, in the bulk or at the boundary, in 1 of 20 random cases, and on the faces in 1 of 20. The wider cells were of NiAl, RuAl and TiN, the searches were in those, ZrN and TaN, and neither had a silicide or an antisite. An added guest in a conducting compound has many forms. In MoSi2 and WSi2 a defect's energy can converge slowly with the cell's size. So a weak binding's sign may differ at a lower coverage. ", "lab_check": "Too few measurements could be compared to pass or fail our segregation energies in conducting compounds. Against the only one, a loosely measured free energy in NiAl, r²SCAN bound the guest too strongly, by 438% of the measured size.", "clean_boundary": {"method": "r²SCAN", "crystal": "C11b", "disorientation_deg": 60.05, "energy_J_m2": 1.623, "excess_volume_A": 0.39, "work_of_separation_J_m2": 3.45, "roomiest_hole_radius_A": 2.3, "roomiest_hole_radius_in_the_bulk_A": 1.73, "repeat_in_coincidence_cells": 1, "found_by": "A search of 1,605 trials on interatomic potentials, ranked by the learned PET-MAD, varied the grains' slide, the boundary's number of atoms and its repeat, at the crystal's composition. r²SCAN relaxed the lowest candidates, and this is the lowest of those that ended soundly, or the simplest that ties with it."}, "in_the_perfect_crystal": [{"form": "interstitial", "r²SCAN": {"nearest_site_of_the_clean_cell_A": 1.73, "guest_to_neighbours_A": {"Si": [1.99, 1.99, 1.99, 1.99], "Mo": [2.49, 2.49, 2.49, 2.49]}, "guest_Voronoi_volume_A3": 8.9, "largest_move_of_the_host_A": 0.26, "guest_Bader_charge_e": -2.36}}], "at_the_boundary": [{"form": "interstitial, on the plane", "such_places_per_nm2": 4.89, "r²SCAN": {"nearest_site_of_the_clean_cell_A": 2.17, "guest_to_neighbours_A": {"Mo": [2.17, 2.17, 2.29, 2.29], "Si": [2.24, 2.24]}, "guest_Voronoi_volume_A3": 11.1, "largest_move_of_the_host_A": 0.12, "guest_Bader_charge_e": -0.64, "segregation_energy_eV": -1.34}}, {"form": "interstitial, on the plane", "such_places_per_nm2": 9.78, "r²SCAN": {"nearest_site_of_the_clean_cell_A": 1.87, "guest_to_neighbours_A": {"Si": [2.09, 2.09, 2.1, 2.1], "Mo": [2.49, 2.55, 2.55, 2.67]}, "guest_Voronoi_volume_A3": 11.1, "largest_move_of_the_host_A": 0.22, "guest_Bader_charge_e": -1.78, "segregation_energy_eV": -1.15}}, {"form": "near a site of Si, whose atom it has pushed into a hole, 1.3 Å from the plane", "such_places_per_nm2": 9.78, "r²SCAN": {"site_without_the_guest": {"neighbours": "4 Si at a mean 2.48 Å and 4 Mo at a mean 2.62 Å", "Voronoi_volume_A3": 13.9}, "guest_off_that_site_A": 0.68, "guest_to_neighbours_A": {"Si": [2.0, 2.09, 2.11, 2.24], "Mo": [2.44, 2.44, 2.45]}, "guest_Voronoi_volume_A3": 10.3, "largest_move_of_the_host_but_for_the_pushed_atom_A": 1.57, "guest_Bader_charge_e": -1.49, "segregation_energy_eV": -0.86}}, {"form": "interstitial, 4.1 Å from the plane", "such_places_per_nm2": 19.56, "r²SCAN": {"nearest_site_of_the_clean_cell_A": 1.72, "guest_to_neighbours_A": {"Si": [1.98, 1.99, 2.01, 2.01], "Mo": [2.41, 2.45, 2.46, 2.53]}, "guest_Voronoi_volume_A3": 8.8, "largest_move_of_the_host_A": 0.3, "guest_Bader_charge_e": -2.28, "segregation_energy_eV": -0.16}}, {"form": "interstitial, 2.1 Å from the plane", "such_places_per_nm2": 19.56, "r²SCAN": {"nearest_site_of_the_clean_cell_A": 1.6, "guest_to_neighbours_A": {"Si": [1.98, 2.0, 2.01, 2.05], "Mo": [2.4, 2.45, 2.57, 2.65]}, "guest_Voronoi_volume_A3": 9.2, "largest_move_of_the_host_A": 0.41, "segregation_energy_eV": 0.07}}], "lowest_form": {"segregation_energy_eV": {"r²SCAN": -1.34, "PBEsol": -1.48, "RPBE": -1.37}, "agreement": "The methods agree on the sign. In r²SCAN, PBEsol and RPBE the boundary binds the guest. They span 0.14 eV, or 9% of the largest."}, "cohesion": {"method": "The cell is parted at the weakest cut that was found for the clean boundary (others may be as weak) by 13 Å of vacuum, with a dipole correction, and relaxed. The change in the work of separation is the guest's energy on the faces less that in its lowest form at the boundary (Rice and Wang's measure), so a positive one strengthens it and a negative one embrittles it. This is ideal brittle parting, with no plasticity, and it matters only as far as the guest gathers there. r²SCAN relaxed 4 of the potential's forms on the faces.", "lab_check": "Too few measurements could be compared to pass or fail our changes to cohesion in conducting compounds. r²SCAN had the right sign for 0 of 2 guests that mechanical tests find to strengthen NiAl's boundaries, or for 2 of 2 with the guest left where the cut finds it. No other compound was checked.", "with_the_guest_in_its_lowest_form_on_or_just_under_either_face": {"form": "added, 0.7 Å beneath the outermost plane of a face that ends in Si, though open to the vacuum", "r²SCAN": {"guest_to_neighbours_A": {"Si": [1.97, 1.97, 1.98], "Mo": [2.35, 2.52, 2.55]}, "largest_move_of_the_host_A": 0.27, "guest_Bader_charge_e": -1.96, "change_in_work_function_eV": -0.07, "segregation_energy_eV": -2.0}, "change_in_work_of_separation_eV_per_guest": {"r²SCAN": -0.67, "PBEsol": -0.54, "RPBE": -0.54}, "at_this_coverage": {"r²SCAN": {"J_m2": -0.13, "percent_of_the_clean_work": -3.8}}, "agreement": "The methods agree on the sign. In r²SCAN, PBEsol and RPBE it lowers the work of separation of the boundary. They span 0.13 eV, or 19% of the largest."}, "with_the_guest_left_where_that_cut_finds_it": "the same form"}, "structure": {"about": "The lowest form at the boundary, relaxed in r²SCAN, in Å, from the guest outwards. The boundary is normal to z.", "cell": [[9.056, 0.0, 0.0], [4.528, 9.035, 0.0], [0.0, 0.0, 28.2]], "atoms": "B 0.00 0.00 0.00; Mo 0.00 -0.34 2.14; Mo 0.00 -0.34 -2.14; Si 0.00 1.92 1.14; Si 0.00 1.92 -1.14; Mo 2.15 0.79 0.00; Mo -2.15 0.79 0.00; Si 0.00 -2.68 1.13; Si 0.00 -2.68 -1.13; Si -2.30 -1.42 -1.37; Si 2.30 -1.42 1.37; Si -2.30 -1.42 1.37; Si 2.30 -1.42 -1.37; Si -2.28 0.79 -2.76; Si 2.28 0.79 -2.76; Si -2.28 0.79 2.76; Si 2.28 0.79 2.76; Si 0.00 1.91 -3.57; Si 0.00 1.91 3.57; Si -2.27 3.13 -1.35; Si -2.27 3.13 1.35; Si 2.27 3.13 1.35; Si 2.27 3.13 -1.35; Mo -2.26 -3.67 0.00; Mo 2.26 -3.67 0.00; Si 0.00 -2.60 3.56; Si 0.00 -2.60 -3.56; Mo 0.00 4.19 2.22; Mo 0.00 4.19 -2.22; Si 0.00 -0.37 -4.80; Si 0.00 -0.37 4.80; Mo -2.25 -1.46 -4.09; Mo 2.25 -1.46 4.09; Mo -2.25 -1.46 4.09; Mo 2.25 -1.46 -4.09; Si 4.53 1.89 -1.11; Si 4.53 1.89 1.11; Mo -4.53 -0.33 -2.21; Mo -4.53 -0.33 2.21; Si -2.26 -3.73 -2.76; Si -2.26 -3.73 2.76; Si 2.26 -3.73 2.76; Si 2.26 -3.73 -2.76; Si -4.53 -2.66 -1.13; Si -4.53 -2.66 1.13; Mo -2.26 3.04 -4.09; Mo -2.26 3.04 4.09; Mo 2.26 3.04 -4.09; Mo 2.26 3.04 4.09; Si -2.27 0.80 -5.42; Si -2.27 0.80 5.42; Si 2.27 0.80 -5.42; Si 2.27 0.80 5.42; Si 4.53 1.91 3.56; Si 4.53 1.91 -3.56; Si -4.53 -2.60 -3.56; Si -4.53 -2.60 3.56; Si 0.00 4.17 -4.75; Si 0.00 4.17 4.75; Mo 0.00 1.91 -6.08; Mo 0.00 1.91 6.08; Mo 4.53 4.17 2.22; Mo 4.53 4.17 -2.22; Si -4.53 -0.35 -4.75; Si -4.53 -0.35 4.75; Mo 0.00 -2.61 -6.09; Mo 0.00 -2.61 6.09; Si -2.26 -3.72 -5.42; Si -2.26 -3.72 5.42; Si 2.26 -3.72 5.42; Si 2.26 -3.72 -5.42; Si -2.26 -1.49 -6.71; Si 2.27 -1.49 -6.71; Si -2.27 -1.49 6.71; Si 2.27 -1.49 6.71; Si 0.00 -0.34 -7.41; Si 0.00 -0.34 7.41; Si -2.26 3.03 -6.71; Si -2.26 3.03 6.71; Si 2.26 3.03 -6.71; Si 2.26 3.03 6.71; Si 4.53 4.16 4.75; Si 4.53 4.16 -4.75; Mo 4.53 1.91 6.09; Mo 4.53 1.91 -6.09; Mo -4.53 -2.60 -6.08; Mo -4.53 -2.60 6.08; Mo -2.26 0.78 -8.01; Mo -2.26 0.78 8.01; Mo 2.26 0.78 -8.01; Mo 2.26 0.78 8.01; Si 0.00 4.18 -7.41; Si 0.00 4.18 7.41; Si -4.53 -0.34 -7.40; Si -4.53 -0.34 7.40; Si 0.00 1.90 -8.70; Si 0.00 1.90 8.70; Si 0.00 -2.62 -8.70; Si 0.00 -2.62 8.70; Mo -2.26 -3.73 -8.01; Mo -2.26 -3.73 8.01; Mo 2.27 -3.73 -8.01; Mo 2.27 -3.73 8.01; Si 4.53 4.18 -7.41; Si 4.53 4.18 7.41; Si -2.26 -1.47 -9.36; Si -2.26 -1.47 9.36; Si 2.27 -1.47 -9.36; Si 2.27 -1.47 9.36; Si 4.53 1.90 8.70; Si 4.53 1.90 -8.70; Mo 0.00 -0.35 -10.01; Mo 0.00 -0.35 10.01; Si -2.26 3.05 -9.36; Si -2.26 3.05 9.36; Si 2.26 3.05 -9.36; Si 2.26 3.05 9.36; Si -4.53 -2.62 -8.70; Si -4.53 -2.62 8.70; Si -2.26 0.78 -10.55; Si -2.26 0.78 10.55; Si 2.27 0.78 -10.55; Si 2.26 0.78 10.55; Mo 0.00 4.17 -10.01; Mo 0.00 4.17 10.01; Mo -4.53 -0.35 -10.01; Mo -4.53 -0.35 10.01; Si -2.26 -3.73 -10.55; Si 2.26 -3.73 -10.55; Si -2.26 -3.73 10.55; Si 2.26 -3.73 10.55; Si 0.00 1.90 -11.36; Si 0.00 1.90 11.36; Si 0.00 -2.62 -11.36; Si 0.00 -2.62 11.36; Mo 4.53 4.17 -10.01; Mo 4.53 4.17 10.01; Mo -2.26 -1.48 -11.90; Mo 2.26 -1.48 -11.90; Mo -2.26 -1.48 11.90; Mo 2.26 -1.48 11.90; Si 4.53 1.90 -11.36; Si 4.53 1.90 11.36; Mo -2.26 3.04 -11.90; Mo 2.26 3.04 -11.90; Mo -2.26 3.04 11.90; Mo 2.26 3.04 11.90; Si -4.53 -2.61 -11.36; Si -4.53 -2.61 11.36; Si 0.00 -0.44 -12.76; Si 0.00 -0.44 12.76; Si -2.26 0.84 -12.97; Si 2.26 0.84 -12.97; Si -2.26 0.84 12.97; Si 2.26 0.84 12.97; Si 0.00 4.08 -12.76; Si 0.00 4.08 12.76; Si -4.53 -0.44 -12.76; Si -4.53 -0.44 12.76; Si -2.26 -3.68 -12.97; Si 2.26 -3.68 -12.97; Si -2.26 -3.68 12.97; Si 2.26 -3.68 12.97; Si 4.53 4.08 -12.76; Si 4.53 4.08 12.76; Mo 0.00 1.86 -14.10; Mo 0.00 -2.66 -14.10; Mo 4.53 1.86 -14.10; Mo -4.53 -2.66 -14.10"}, "run_times": ["relaxations with the learned potential PET-MAD, which propose the guest's sites, 3 runs (81 to 168 atoms): 158 to 318 s each on 16 vCPUs (AMD EPYC, Intel Xeon).", "r²SCAN relaxation, 17 runs (81 to 169 atoms): 65 to 959 s each on 8 vCPUs (AMD EPYC, Intel Xeon).", "r²SCAN single point, with a search for lower electronic states, in the DFT code, 4 runs (81 to 82 atoms): 230 to 358 s each on 8 vCPUs (AMD EPYC).", "PBEsol stresses of the perfect crystal, for its lattice, in the DFT code (3 atoms): 20 s on 16 vCPUs (AMD EPYC).", "PBEsol single point, with a search for lower electronic states, in the DFT code, 4 runs (81 to 82 atoms): 78 to 132 s each on 8 vCPUs (AMD EPYC).", "RPBE stresses of the perfect crystal, for its lattice, in the DFT code (3 atoms): 19 s on 16 vCPUs (AMD EPYC).", "RPBE single point, with a search for lower electronic states, in the DFT code, 4 runs (81 to 82 atoms): 99 to 111 s each on 8 vCPUs (AMD EPYC).", "r²SCAN single point, with a search for lower electronic states, in the DFT code, 6 runs (168 to 169 atoms): 38 to 46 s each on one H200.", "PBEsol single point, with a search for lower electronic states, in the DFT code, 4 runs (168 to 169 atoms): 19 to 33 s each on one H200.", "RPBE single point, with a search for lower electronic states, in the DFT code, 3 runs (168 to 169 atoms): 20 to 29 s each on one H200.", "RPBE single point, with a search for lower electronic states, in the DFT code, 3 runs (168 to 433 atoms): 20 to 32 s each on one H100.", "r²SCAN single point, with a search for lower electronic states, in the DFT code, 4 runs (168 to 433 atoms): 57 to 69 s each on one H100.", "rev-vdW-DF2 stresses of the perfect crystal, for its lattice, in the DFT code (3 atoms): 36 s on 16 vCPUs (Intel Xeon).", "rev-vdW-DF2 single point, with a search for lower electronic states, in the DFT code, 2 runs (81 to 82 atoms): 112 to 179 s each on 8 vCPUs (AMD EPYC, Intel Xeon).", "r²SCAN relaxation (433 atoms): 22 s on one H100.", "PBEsol single point, with a search for lower electronic states, in the DFT code, 2 runs (432 to 433 atoms): 23 to 35 s each on one H100.", "rev-vdW-DF2 single point, with a search for lower electronic states, in the DFT code, 2 runs (432 to 433 atoms): 22 to 34 s each on one H100."]}